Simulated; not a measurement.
{"formula": "MnPd6Pt", "space_group": "Fm-3m", "property": "optical response and colour of a metal", "method": {"name": "r²SCAN", "program": "dft", "known_error": "In our tests on 21 metals, its reflectance near 633 nm missed the measured one by 4 percentage points in the median, but by 19 to 28 in copper, TiN and AuAl₂, and in an earlier test by 38 in VN."}, "notes": ["The spectrum is that of independent particles, without local fields or spin–orbit coupling. The free electrons' damping isn't calculated, but taken as 0.1 eV. The transitions between bands are smeared by 0.1 eV, and their lifetimes, which would smooth peaks and dips, are left out.", "A reflectance is a flat surface's at normal incidence, and the colour is that of its mirror reflection in daylight. They and ε are means over polarisations. The film is free-standing and has that mean ε, and the sunlight is AM1.5G. The sphere is far smaller than the wavelength, and a value for a range is a mean over photon energy.", "These are the figures of the magnetic order that is given, and can change much with that order. The plasma energy and colour can be far off if the moments are false.", "The lowest plasmon is taken as the first energy at which ε₁ rises through zero with an ε₂ under 2, or under 5 if that zero is sharp. The strongest peak of energy loss can lie far higher.", "The remaining notes are on the crystal's structure and ground state.", "r²SCAN can give a metal moments that are too large, or that the real one lacks, and can choose the wrong order."], "structure": {"cell": {"a": 7.819}, "sites": [["Mn", "4a", 0, 0, 0], ["Pd", "24d", 0, 0.25, 0.25], ["Pt", "4b", 0.5, 0.5, 0.5]], "relaxed_in": "r²SCAN", "starting_structure": "a guess, made by putting other elements into another crystal's structure, and relaxing or resizing it with learned potentials"}, "values": {"unscreened_plasma_energy_of_free_electrons_eV": 5.85, "lowest_plasmon_eV": 7.99, "interband_onset_eV": null, "reflectance_percent": {"450 nm": 59, "550 nm": 63, "633 nm": 70, "650 nm": 71}, "permittivity_at_633_nm": {"ε1": -13, "ε2": 15}, "interband_ε2": {"0.5 eV": 100, "0.75 eV": 56, "1 eV": 38, "1.25 eV": 28, "1.5 eV": 21, "2 eV": 14, "3 eV": 11, "5 eV": 5.8}, "plasmonic_quality_−ε1/ε2_at_633_nm": 0.86, "colour_CIELAB": {"L*": 84, "a*": 2, "b*": 4, "C*": 4}, "sunlight_absorbed_by_an_opaque_piece_percent": 27, "daylight_through_a_10_nm_film_percent": 27, "absorption_of_a_small_sphere_in_water_um2_per_um3": {"400 to 700 nm": 18, "700 to 1350 nm": 3.1}, "mean_interband_ε2_from_800_to_2500_nm": 43}, "ground_state": {"method": "r²SCAN", "program": "dft", "energy_above_hull_meV_per_atom": 0, "magnetic_order": "ferromagnetic"}, "notes_on_the_results": {"notes": ["With the transitions between bands, the lowest plasmon lies at 7.99 eV, where the mean ε₁ rises through zero and ε₂, with the free electrons' part, is 2.0.", "The mean ε₂ of the transitions between bands is already over 1 at 0.3 eV, the lowest energy that is looked at, so no onset is given. A clear window, in which it stays under 1 just above the plasmon, is looked for only where the plasmon lies under 5 eV.", "The absorption of a small sphere of it in water has no strong, clear peak between 0.5 and 5 eV, but rises to 90 μm² per μm³ by 5 eV. The sphere's plasmon needs ε₁ near −3.5 and a small ε₂."]}, "run_times": {"this_property": ["r²SCAN single point with independent-particle optics (8 atoms, 1,024 k-points, 77 empty bands, k·p interpolation between the k-points, spin-polarised): 21 min on 4 vCPUs (AMD EPYC)."]}}